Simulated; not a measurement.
{"material": "amorphous SiO₂/largely crystalline HfO₂ with an oxide layer of 50% P and 50% Yb, at 3.6×10¹⁴ cations/cm²", "family": "thinner and thicker dipole layers between amorphous silica and largely crystalline hafnia", "design": {"dopant": "P", "codopant": "Yb", "share": 50, "cations": 4}, "added_cations_1e14_per_cm2": {"P": 1.81, "Yb": 1.81}, "method": "Learned potentials made this structure. NEP89 quenched the two films, and PET-MAD relaxed them, and then, with every mass set to 25 u, melted the middle of the stack at 5000 K, held it at 3200 K for 4.5 ps, cooled it to 1400 K in 9 ps and then to 100 K, and relaxed it. r²SCAN in VASP at 420 eV (PAW, Γ point, dipole correction) then relaxed it for up to 12 steps, towards 0.12 eV/Å. Atoms tagged 0 stayed where the potentials put them, and those tagged 2 moved as one body. A threshold shift is the vacuum step of a blank, which is the same stack with a layer of HfO₂, less this stack's. The learned potential is poor for open 4f shells, so it melted Lu in place of Yb, and only the DFT relaxation tells the two apart. There Yb is trivalent, with its 4f electrons held in the core, so their levels are left out of the gap. In trials with P alone, at eight cations a cell, no chain of bonds joined the silica to the hafnia in 3 of 16 cells. The shift of such a cell is that of two separate faces with the oxide between them, and not of a bonded gate stack. Our DFT code has no PAW file of Eu, Gd or Yb with 4f in the core, so VASP calculated these cells. The undoped ones are our DFT code's. The blank's layer has as many cations as this one. What HSE06 adds to the blank is taken from a blank with eight. No cell was tested for whether bonds still join the silica to the hafnia.", "check_against_measurements": "At this dose the method failed its check. With La, Al and Y, mean shifts from the blank were 0.165 V off, where predicting no shift gives 0.166, though the three came out in the measured order. From the stack with no layer, which wasn't the check's zero, they were 0.05 V off. The measured values were interpolated or scaled from other doses, and the other elements and quantities are unchecked at this one. No measured shift was compared for P. No measured shift was compared for Yb.", "limits": "There is no silicon channel, gate metal or fixed charge, and the layer was put at the interface by hand. The potentials have no explicit long-range electrostatics. PET-MAD's energies favour large dipoles more than r²SCAN's do, so it probably exaggerates differences between layers. The slab's free faces can set its gap. The melt's height is fixed by an assumed volume for each oxide, which the added thickness mostly repeats.", "note": "This is one small glass. Its step scatters from glass to glass by 0.6 to 1.2 V, depending on the layer, so only the mean of many is a prediction. A state's shares are of its weight inside VASP's PAW spheres, and another division would give other shares.", "zero_of_the_shifts": "The blank only adds HfO₂ to HfO₂, which should shift nothing, yet its vacuum step lies 0.21 ± 0.05 V from that of the stack with no layer, for an unknown cause. So the zero of these shifts is unsure by about that much, and those from the blank were mostly more negative than the measured ones. This layer's mean shift is negative from the blank and positive from the stack with no layer, so the calculation doesn't show which way it moves a threshold.", "threshold_shift_of_all_cells_V": {"mean": -0.205, "standard_error": 0.078, "cells": 126, "mean_from_the_stack_with_no_layer": 0.014}, "r2SCAN": {"vacuum_step_hafnia_less_silica_eV": -1.179, "slab_gap_eV": 3.978, "highest_filled_state_shares": {"O": 0.94, "Si": 0.0, "Hf": 0.06, "Yb": 0.0, "P": 0.0}, "lowest_empty_state_shares": {"O": 0.18, "Si": 0.01, "Hf": 0.78, "Yb": 0.02, "P": 0.0}, "threshold_shift_V": 0.119, "largest_force_left_eV_per_angstrom": 0.295, "dopants": {"P": {"effective_coordination_number": 3.95, "oxygen_bond_angstrom": 1.533, "share_of_its_oxygens_on_Si": 0.25, "share_of_its_oxygens_on_Hf": 0.62}, "Yb": {"effective_coordination_number": 4.3, "oxygen_bond_angstrom": 2.131, "share_of_its_oxygens_on_Si": 0.64, "share_of_its_oxygens_on_Hf": 0.55}}, "Si_O_Si_bridges": 40, "oxygens_on_one_Si": 16, "O_O_bonds": 0}, "structure_from_the_learned_potentials": {"cell_angstrom": [10.5, 10.5, 28.0], "elements": "O O Si O O O O Si Si O O Si O O O Si O O Si Si Si O O Si O O O Si O O Si Si O O O O O Si Si O O O Si Si O O Si O O Si O O O O O O O O O Si O Si Si O O O O Si Si O O Si Hf O O O Hf Hf O O O Hf O Hf O Hf Hf O O Hf Hf O O O O Hf O O O O Hf Hf O Hf Hf O O O O O O O O O Hf Hf Hf Hf O O O O O Hf O O Hf O O O O Hf O O O Hf Hf O O O Hf O O O O O O O O O Yb P O P O Yb", "tags": "100010111010110001101101111100110011101101010001000101011110010100001000112212121111212222222122211212122112112211121222122111111112122211221221111111111111", "positions_angstrom": [[9.968, 6.498, 12.611], [0.514, 7.755, 7.926], [7.578, 5.099, 5.965], [5.448, 2.96, 7.319], [0.226, 9.814, 10.495], [6.96, 9.418, 5.747], [1.474, 9.551, 12.876], [10.14, 2.536, 12.296], [2.612, 0.557, 9.346], [1.35, 4.02, 5.38], [1.246, 2.432, 12.56], [0.034, 3.964, 6.365], [1.264, 1.461, 9.408], [9.428, 2.034, 13.63], [3.249, 5.728, 5.61], [6.077, 6.374, 8.218], [7.47, 6.648, 5.391], [10.086, 6.046, 9.894], [10.354, 0.786, 9.905], [3.808, 7.034, 6.375], [5.089, 2.546, 10.941], [9.639, 1.629, 11.05], [5.039, 7.69, 5.546], [8.183, 9.135, 16.541], [1.553, 5.364, 11.531], [5.879, 1.196, 10.476], [4.814, 3.609, 9.666], [6.195, 8.206, 10.499], [6.71, 7.757, 7.651], [0.316, 5.029, 7.556], [6.25, 10.4, 9.588], [1.587, 9.376, 11.288], [4.504, 6.445, 7.749], [2.979, 3.756, 7.452], [5.853, 3.349, 12.073], [2.791, 10.384, 10.817], [9.828, 4.036, 11.75], [4.164, 3.02, 8.276], [10.461, 5.458, 11.38], [7.458, 7.866, 17.34], [4.05, 3.232, 5.128], [2.087, 6.079, 9.094], [5.555, 2.891, 5.712], [2.822, 2.412, 12.843], [9.461, 0.794, 8.559], [3.743, 1.508, 8.684], [9.966, 0.881, 7.029], [5.108, 9.177, 9.723], [0.534, 10.145, 6.716], [2.902, 4.169, 5.86], [2.411, 9.718, 8.456], [6.329, 6.654, 9.826], [6.595, 4.036, 5.2], [4.71, 6.202, 18.374], [0.008, 2.388, 6.752], [0.686, 0.433, 18.078], [7.364, 9.366, 10.291], [6.016, 7.832, 12.061], [1.903, 7.861, 10.943], [0.559, 6.25, 8.567], [9.084, 4.483, 5.799], [8.6, 4.702, 15.962], [1.488, 8.949, 7.37], [3.979, 6.196, 11.014], [8.576, 0.774, 6.219], [6.12, 1.372, 5.537], [6.996, 5.216, 7.5], [7.029, 0.372, 6.473], [2.484, 6.384, 10.647], [2.605, 8.134, 6.484], [6.599, 0.377, 8.098], [6.583, 7.89, 6.027], [4.769, 4.148, 14.914], [5.937, 2.436, 15.28], [6.45, 5.576, 22.864], [1.531, 0.328, 21.058], [3.973, 4.002, 18.73], [2.642, 9.075, 21.34], [1.147, 2.469, 16.124], [9.308, 3.826, 20.86], [2.855, 7.757, 16.848], [2.535, 1.704, 17.153], [6.1, 0.826, 17.358], [9.327, 0.431, 18.827], [4.008, 2.078, 22.828], [2.763, 9.831, 14.3], [0.056, 0.324, 22.445], [4.061, 0.329, 20.864], [9.257, 2.078, 22.82], [2.645, 2.078, 21.349], [7.892, 5.575, 21.336], [9.255, 5.58, 22.816], [6.452, 9.071, 22.865], [8.615, 0.242, 16.845], [1.199, 2.076, 22.872], [5.307, 0.322, 22.449], [4.059, 3.825, 20.865], [8.641, 9.11, 19.175], [0.807, 7.353, 18.415], [6.778, 3.823, 21.057], [3.02, 7.215, 18.878], [5.306, 7.323, 22.443], [5.178, 7.418, 15.97], [5.306, 3.824, 22.45], [7.894, 2.075, 21.342], [7.126, 9.424, 15.314], [8.113, 1.989, 19.026], [1.529, 3.826, 21.059], [9.032, 5.029, 14.413], [1.206, 10.055, 15.59], [9.306, 7.324, 20.853], [6.778, 0.324, 21.055], [2.517, 5.334, 19.248], [9.214, 5.738, 17.004], [7.014, 2.539, 17.38], [0.054, 3.826, 22.448], [6.055, 7.884, 14.07], [2.642, 5.577, 21.342], [1.198, 5.578, 22.866], [9.31, 0.329, 20.858], [7.844, 5.883, 19.185], [4.056, 7.323, 20.858], [6.451, 2.072, 22.869], [5.502, 0.491, 15.518], [2.853, 2.336, 19.052], [4.919, 9.592, 14.099], [1.198, 9.095, 17.376], [8.761, 3.106, 16.322], [7.744, 5.586, 12.287], [3.514, 5.565, 15.835], [3.232, 1.179, 13.805], [0.053, 7.325, 22.44], [3.645, 0.228, 16.247], [1.525, 7.326, 21.048], [4.008, 9.074, 22.815], [7.892, 9.074, 21.334], [6.542, 6.059, 17.724], [2.553, 9.127, 19.076], [6.776, 7.325, 21.047], [1.2, 9.072, 22.865], [9.314, 7.2, 18.535], [9.258, 9.076, 22.81], [4.007, 5.578, 22.82], [5.982, 3.938, 18.341], [3.408, 3.704, 13.645], [9.729, 8.54, 16.792], [3.827, 3.239, 16.8], [3.568, 2.267, 11.422], [6.93, 4.858, 16.111], [3.197, 7.699, 14.425], [10.07, 1.4, 15.444], [3.685, 7.06, 15.71], [5.467, 5.817, 13.909], [8.649, 6.117, 13.34], [8.065, 7.311, 14.105], [5.692, 5.405, 11.773]]}, "structure_after_r2SCAN": {"cell_angstrom": [10.5, 10.5, 28.0], "elements": "O O Si O O O O Si Si O O Si O O O Si O O Si Si Si O O Si O O O Si O O Si Si O O O O O Si Si O O O Si Si O O Si O O Si O O O O O O O O O Si O Si Si O O O O Si Si O O Si Hf O O O Hf Hf O O O Hf O Hf O Hf Hf O O Hf Hf O O O O Hf O O O O Hf Hf O Hf Hf O O O O O O O O O Hf Hf Hf Hf O O O O O Hf O O Hf O O O O Hf O O O Hf Hf O O O Hf O O O O O O O O O Yb P O P O Yb", "tags": "100010111010110001101101111100110011101101010001000101011110010100001000112212121111212222222122211212122112112211121222122111111112122211221221111111111111", "positions_angstrom": [[9.863, 6.641, 12.657], [0.514, 7.755, 7.926], [7.578, 5.099, 5.965], [5.448, 2.96, 7.319], [0.192, 9.875, 10.457], [6.96, 9.418, 5.747], [1.327, 9.759, 12.853], [10.196, 2.65, 12.333], [2.604, 0.57, 9.326], [1.35, 4.02, 5.38], [1.314, 2.563, 12.551], [0.034, 3.964, 6.365], [1.27, 1.5, 9.364], [9.492, 2.153, 13.671], [3.249, 5.728, 5.61], [6.077, 6.374, 8.218], [7.47, 6.648, 5.391], [10.091, 6.075, 9.915], [10.358, 0.862, 9.897], [3.808, 7.034, 6.375], [5.164, 2.59, 10.934], [9.732, 1.745, 11.065], [5.039, 7.69, 5.546], [7.817, 9.438, 16.618], [1.52, 5.521, 11.631], [5.925, 1.231, 10.456], [4.778, 3.62, 9.664], [6.142, 8.231, 10.511], [6.71, 7.757, 7.651], [0.316, 5.029, 7.556], [6.256, 10.415, 9.588], [1.534, 9.471, 11.288], [4.504, 6.445, 7.749], [2.979, 3.756, 7.452], [5.986, 3.443, 11.976], [2.759, 10.447, 10.817], [9.827, 4.156, 11.854], [4.164, 3.02, 8.276], [10.425, 5.584, 11.452], [7.099, 8.166, 17.424], [4.05, 3.232, 5.128], [2.072, 6.112, 9.141], [5.555, 2.891, 5.712], [2.879, 2.517, 12.898], [9.461, 0.794, 8.559], [3.743, 1.508, 8.684], [9.966, 0.881, 7.029], [5.08, 9.222, 9.719], [0.534, 10.145, 6.716], [2.902, 4.169, 5.86], [2.411, 9.718, 8.456], [6.302, 6.679, 9.842], [6.595, 4.036, 5.2], [4.458, 6.48, 18.44], [0.008, 2.388, 6.752], [0.327, 0.696, 18.078], [7.348, 9.36, 10.29], [5.912, 7.955, 12.088], [1.87, 7.955, 10.991], [0.559, 6.25, 8.567], [9.084, 4.483, 5.799], [8.272, 4.932, 16.012], [1.488, 8.949, 7.37], [3.962, 6.314, 11.004], [8.576, 0.774, 6.219], [6.12, 1.372, 5.537], [6.996, 5.216, 7.5], [7.029, 0.372, 6.473], [2.454, 6.482, 10.686], [2.605, 8.134, 6.484], [6.599, 0.377, 8.098], [6.583, 7.89, 6.027], [4.586, 4.414, 15.072], [5.656, 2.644, 15.363], [6.09, 5.938, 22.91], [1.171, 0.69, 21.104], [3.692, 4.328, 18.795], [2.282, 9.437, 21.386], [0.913, 2.699, 16.235], [8.948, 4.188, 20.905], [2.576, 7.99, 16.915], [2.277, 1.959, 17.289], [5.682, 1.031, 17.373], [8.992, 0.732, 18.892], [3.648, 2.44, 22.874], [2.455, 9.979, 14.379], [-0.304, 0.686, 22.491], [3.701, 0.69, 20.91], [8.897, 2.439, 22.865], [2.285, 2.439, 21.395], [7.532, 5.937, 21.382], [8.895, 5.942, 22.861], [6.092, 9.433, 22.91], [8.216, 0.552, 16.939], [0.839, 2.438, 22.918], [4.947, 0.684, 22.495], [3.699, 4.187, 20.911], [8.27, 9.443, 19.248], [0.444, 7.672, 18.463], [6.418, 4.185, 21.103], [2.773, 7.535, 18.93], [4.946, 7.684, 22.488], [4.874, 7.637, 15.967], [4.946, 4.186, 22.496], [7.534, 2.436, 21.388], [6.827, 9.657, 15.331], [7.744, 2.256, 19.082], [1.169, 4.188, 21.105], [8.833, 5.273, 14.516], [0.849, 10.219, 15.585], [8.946, 7.686, 20.899], [6.418, 0.686, 21.101], [2.234, 5.681, 19.292], [8.721, 6.01, 17.108], [6.68, 2.694, 17.402], [-0.306, 4.187, 22.494], [5.858, 8.066, 14.094], [2.282, 5.939, 21.388], [0.838, 5.94, 22.912], [8.95, 0.691, 20.903], [7.492, 6.236, 19.278], [3.696, 7.685, 20.904], [6.091, 2.434, 22.914], [5.079, 0.702, 15.529], [2.534, 2.683, 19.144], [4.596, 9.681, 14.19], [0.88, 9.36, 17.417], [8.442, 3.336, 16.366], [7.645, 5.742, 12.333], [3.242, 5.79, 15.883], [3.186, 1.321, 13.967], [-0.307, 7.687, 22.486], [3.265, 0.423, 16.348], [1.165, 7.688, 21.094], [3.648, 9.435, 22.86], [7.532, 9.436, 21.38], [6.28, 6.301, 17.751], [2.216, 9.427, 19.111], [6.416, 7.687, 21.093], [0.84, 9.434, 22.91], [8.958, 7.544, 18.615], [8.898, 9.438, 22.856], [3.647, 5.94, 22.866], [5.688, 4.175, 18.322], [3.454, 3.852, 13.636], [9.367, 8.86, 16.879], [3.553, 3.48, 16.891], [3.698, 2.258, 11.538], [6.596, 5.098, 16.082], [2.771, 7.89, 14.515], [9.846, 1.6, 15.575], [3.378, 7.289, 15.76], [5.261, 6.034, 13.944], [8.523, 6.318, 13.379], [7.895, 7.523, 14.094], [5.611, 5.476, 11.852]]}, "run_times": ["melt and quench of 2 cells with the learned potential PET-MAD, 64 runs (156 atoms): 1,892 to 5,159 s each on 4 vCPUs (AMD EPYC, Intel Xeon).", "r²SCAN relaxation in VASP, 128 runs (156 atoms): 728 to 9,802 s each on 16 vCPUs (AMD EPYC, Intel Xeon).", "HSE06 single point in VASP, 4 runs (156 atoms): 1,035 to 1,265 s each on 16 vCPUs (AMD EPYC, Intel Xeon)."]}